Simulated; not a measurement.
{"formula": "Zr3InN", "space_group": "Cmcm", "property": "relaxed structure and formation energy", "method": {"name": "r²SCAN", "program": "dft", "known_error": "On compounds other than oxides and halides in our tests, it missed measured formation enthalpies by 0.06 eV per atom and volumes by 1.6% on average. Its competing phases and elements may have used one too. Put on one zero, their energies agreed within 0.13 meV per atom in nine of ten, but about one magnetic run in fifty ended in another state."}, "notes": ["A learned potential took the relaxation's first steps, and DFT finished it. No distortion of lower symmetry was looked for, except any that an order of spins or orbitals brings, so the crystal may be unstable against one.", "The hull is built from a list of measured and predicted phases of these elements, in the same method. Most of those were relaxed by a learned potential and then loosely by DFT, which in a few left the potential's cell as it was.", "In our tests the cohesive energies of 22 transition metals missed by 0.4 eV per atom on average, and a compound carries its elements' errors in proportion.", "The states at the Fermi level are averaged over about 0.1 eV.", "A label such as Zr1 counts that element's sites, in the structure's order.", "The formation energy is relative to ω-Zr (lower in r²SCAN than its usual form), tetragonal In and N₂ molecules."], "caution": "Some of these results are doubtful; see the notes after them.", "values": {"formation_energy_eV_per_atom": -1.06, "energy_above_hull_meV_per_atom": 0, "cohesive_energy_eV_per_atom": 5.91, "band_gap_eV": 0.0, "states_at_fermi_level_per_eV_per_atom": 0.48, "unenhanced_sommerfeld_coefficient_mJ_per_K2_per_mol_of_atoms": 1.13, "density_g_per_cm3": 7.21, "volume_Å3_per_atom": 18.54, "magnetic_order": "none", "dimensions_of_bonding": 3, "is_polar": false, "nearest_neighbours_Å": {"Zr–N": 2.25, "Zr–In": 3.02}, "neighbours": {"Zr1": "2 N at 2.34 Å (158° apart), 3 In (2 at 3.03 and 1 at 3.45 Å) and 10 Zr (4 at 3.20, 4 at 3.29 and 2 at 3.38 Å)", "Zr2": "2 N at 2.25 Å (98° apart), 9 Zr at 2.97 to 3.58 Å and 3 In (2 at 3.02 and 1 at 3.04 Å)", "In": "9 Zr (8 at 3.02 to 3.04 and 1 at 3.45 Å) and 2 In at 3.38 Å", "N": "6 Zr (4 at 2.25 and 2 at 2.34 Å) [NZr₆ octahedron, angles 82 to 98°]"}, "lowest_mixture_of_other_formulas": [{"formula": "Zr2N", "space_group": "P4_2/mnm", "share_of_atoms": 0.36, "formation_energy_eV_per_atom": -1.38, "structure_is_from": "the Materials Project"}, {"formula": "Zr5In3", "space_group": "I4/mcm", "share_of_atoms": 0.32, "formation_energy_eV_per_atom": -0.375, "structure_is_by_analogy": true}, {"formula": "Zr2InN", "space_group": "P6_3/mmc", "share_of_atoms": 0.32, "formation_energy_eV_per_atom": -1.223, "structure_is_from": "the Materials Project"}], "energy_above_that_mixture_meV_per_atom": -52}, "structure": {"cell": {"a": 3.383, "b": 11.928, "c": 9.188}, "sites": [["Zr", "4c", 0, 0.0367, 0.25], ["Zr", "8f", 0, 0.379, 0.0372], ["In", "4c", 0, 0.7475, 0.25], ["N", "4a", 0, 0, 0]], "relaxed_in": "r²SCAN", "before_relaxation": {"source": "a calculated one, made by putting other elements into a structure from the Materials Project or the Crystallography Open Database and relaxing it with the learned potential PET-OMat", "space_group": "Cmcm", "cell": {"a": 3.352, "b": 12.004, "c": 9.295}, "sites": [["Zr", "4c", 0, 0.0313, 0.25], ["Zr", "8f", 0, 0.3792, 0.0339], ["In", "4c", 0, 0.7461, 0.25], ["N", "4a", 0, 0, 0]]}}, "notes_on_the_results": {"notes": ["Learned potentials relaxed some other structures of this formula and put them higher, and DFT didn't calculate them, so one may still be lower. The nearest is in space group Pm-3m, and is estimated to lie about 55 meV per atom higher.", "The relaxed crystal is itself among the listed phases, one built by analogy with a form of Zr₃AlN.", "No lower state came from starting with parallel spins."]}, "run_times": {"relaxation_and_ground_state": ["The learned potential PET-MAD, first guess at the structure, which DFT may not use (10 atoms): 9 s on 4 vCPUs (AMD EPYC).", "r²SCAN single point, 5 runs (10 atoms): from 7 s (180 k-points, light settings) to 25 s (180 k-points, spin-polarised, light settings) on 4 vCPUs, summing to 74 s.", "r²SCAN relaxation, 2 runs (10 atoms): 18 s (576 k-points, 4 steps) and 22 s (180 k-points, 6 steps) on 4 vCPUs.", "r²SCAN single point with band energies (10 atoms, 288 k-points, bands at 242 k-points): 34 s on 4 vCPUs (Intel Xeon Platinum 8488C).", "Together these used 10 vCPU-minutes."]}}